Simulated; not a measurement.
{"series": "CHC* → CH* + C*, on the clean faces of conductors", "what_changes": "the face", "about": "These values are gathered from the members' own records, and the series may have further members that aren't given here. A pair of members is compared in the methods that have both. The methods disagree on it if two put it in opposite orders, each by more than any stated margin, and it's otherwise too close to tell if one is within that margin. Signs are counted likewise. A percentage is null where the mean size is within the margin. Agreement between methods doesn't show that they're right.", "quantities": [{"quantity": "the reaction's energy, in eV", "methods_and_checks": ["Plane-wave PAW DFT. rev-vdW-DF2 made the structures and vibrations, from starts that learned potentials proposed, and r²SCAN+rVV10, optB88-vdW and RPBE are single points on those structures. optB88-vdW is close kin to rev-vdW-DF2, so their agreement shows little, and RPBE has no dispersion, so it binds large fragments too weakly. A star marks what is adsorbed. Each fragment is alone in its cell on a clean face, where a film that grows is crowded and rough. Energies are electronic, with no zero-point energy unless they say so. Against 9 binding energies of H, O and small molecules on Ru, Rh and Ir, derived from measurements, the mean absolute error was 0.33 eV (29% of the mean size) in rev-vdW-DF2, 0.49 (43%) in r²SCAN+rVV10, 0.33 (29%) in optB88-vdW and 0.29 (25%) in RPBE. In rev-vdW-DF2, all of them were too strong. RPBE's error is mostly that of NH₃ and two alkanes, which it binds too weakly or not at all. In rev-vdW-DF2, 7 differences between them of over 0.2 eV (0.61 on average) were 25% off, and 100% had the right sign. So rev-vdW-DF2 missed our pass mark (0.2 eV and 25%, with differences under 50% off and 85% right in sign). Trends between faces are barely tested. No measured case had a halogen, a precursor or a large ligand, or was on Mo or a compound."], "members": [{"member": "Al₃Sc(111)", "note": "C* has an atom of C sunk below the slab's outer ones, and lies 0.60 eV in rev-vdW-DF2 under its lowest pose without that. Sites under a face weren't sought, so another face's or fragment's may have been missed.", "rev-vdW-DF2": -0.34, "r²SCAN+rVV10": -0.32, "optB88-vdW": -0.41, "RPBE": -0.14}, {"member": "Al₃Ta(110)", "rev-vdW-DF2": 0.74, "r²SCAN+rVV10": 0.86, "optB88-vdW": 0.65, "RPBE": 0.92}, {"member": "Al₃Ti(110)", "rev-vdW-DF2": 0.39, "r²SCAN+rVV10": 0.35, "optB88-vdW": 0.33, "RPBE": 0.49}, {"member": "C49-TiSi₂(021)", "rev-vdW-DF2": -0.67, "r²SCAN+rVV10": -0.9, "optB88-vdW": -0.71, "RPBE": -0.62}, {"member": "C54-TiSi₂(111)", "note": "C* moves an atom of the slab by 1.31 Å, so it doesn't simply lie on the face as that was cut.", "rev-vdW-DF2": -0.26, "r²SCAN+rVV10": -0.34, "optB88-vdW": -0.32, "RPBE": -0.24}, {"member": "C54-TiSi₂(131)", "note": "C* moves an atom of the slab by 0.88 Å, so it doesn't simply lie on the face as that was cut.", "rev-vdW-DF2": 0.12, "r²SCAN+rVV10": -0.07, "optB88-vdW": -0.09, "RPBE": 0.2}, {"member": "Co(0001)", "rev-vdW-DF2": 0.49, "r²SCAN+rVV10": 1.23, "optB88-vdW": 0.47, "RPBE": 0.66}, {"member": "CoAl(110)", "rev-vdW-DF2": -0.08, "r²SCAN+rVV10": -0.19, "optB88-vdW": -0.01, "RPBE": 0.04}, {"member": "CoSi(100)", "note": "C* moves an atom of the slab by 0.83 Å, so it doesn't simply lie on the face as that was cut.", "rev-vdW-DF2": 0.55, "r²SCAN+rVV10": 0.52, "optB88-vdW": 0.56, "RPBE": 1.03}, {"member": "CoSi₂(110)", "rev-vdW-DF2": 0.16, "r²SCAN+rVV10": -0.05, "optB88-vdW": 0.16, "RPBE": 0.08}, {"member": "CoSi₂(111)", "note": "C* moves an atom of the slab by 1.04 Å, so it doesn't simply lie on the face as that was cut.", "rev-vdW-DF2": 1.46, "r²SCAN+rVV10": 1.45, "optB88-vdW": 1.51, "RPBE": 1.67}, {"member": "CsCl-type RuSi(110)", "rev-vdW-DF2": 0.48, "r²SCAN+rVV10": 0.46, "optB88-vdW": 0.44, "RPBE": 0.8}, {"member": "Cu(111)", "rev-vdW-DF2": 2.44, "r²SCAN+rVV10": 2.47, "optB88-vdW": 2.46, "RPBE": 2.47}, {"member": "D0₂₃-ZrAl₃(110)", "rev-vdW-DF2": -0.01, "r²SCAN+rVV10": -0.19, "optB88-vdW": -0.14, "RPBE": 0.1}, {"member": "HfN(100)", "rev-vdW-DF2": 1.62, "r²SCAN+rVV10": 1.55, "optB88-vdW": 1.77, "RPBE": 1.93}, {"member": "HfSi(210)", "note": "C* moves an atom of the slab by 0.99 Å, so it doesn't simply lie on the face as that was cut.", "rev-vdW-DF2": 0.26, "r²SCAN+rVV10": 0.36, "optB88-vdW": 0.14, "RPBE": 0.42}, {"member": "Ir(100)", "rev-vdW-DF2": -0.58, "r²SCAN+rVV10": -0.71, "optB88-vdW": -0.47, "RPBE": -0.56}, {"member": "Ir(111)", "rev-vdW-DF2": -0.72, "r²SCAN+rVV10": -0.79, "optB88-vdW": -0.68, "RPBE": -0.65}, {"member": "Ir(211)", "rev-vdW-DF2": 0.23, "r²SCAN+rVV10": 0.16, "optB88-vdW": 0.19, "RPBE": 0.15}, {"member": "IrAl(110)", "rev-vdW-DF2": 1.0, "r²SCAN+rVV10": 1.05, "optB88-vdW": 1.03, "RPBE": 1.08}, {"member": "IrSi(011)", "rev-vdW-DF2": 1.54, "r²SCAN+rVV10": 1.61, "optB88-vdW": 1.56, "RPBE": 1.55}, {"member": "MnP-type RhSi(011)", "rev-vdW-DF2": 1.56, "r²SCAN+rVV10": 1.59, "optB88-vdW": 1.58, "RPBE": 1.51}, {"member": "Mo(110)", "rev-vdW-DF2": 0.0, "r²SCAN+rVV10": -0.08, "optB88-vdW": 0.02, "RPBE": 0.1}, {"member": "Mo(111)", "rev-vdW-DF2": 0.45, "r²SCAN+rVV10": 0.49, "optB88-vdW": 0.41, "RPBE": 0.44}, {"member": "Mo(321)", "rev-vdW-DF2": 0.28, "r²SCAN+rVV10": 0.28, "optB88-vdW": 0.27, "RPBE": 0.32}, {"member": "Mo₃Si(110)", "rev-vdW-DF2": 0.88, "r²SCAN+rVV10": 0.97, "optB88-vdW": 0.89, "RPBE": 0.84}, {"member": "Mo₅Si₃(110)", "rev-vdW-DF2": 0.31, "r²SCAN+rVV10": 0.24, "optB88-vdW": 0.29, "RPBE": 0.32}, {"member": "NbSi₂(10-12)", "rev-vdW-DF2": 0.39, "r²SCAN+rVV10": 0.43, "optB88-vdW": 0.35, "RPBE": 0.49}, {"member": "Ni(111)", "rev-vdW-DF2": 0.44, "r²SCAN+rVV10": 0.66, "optB88-vdW": 0.42, "RPBE": 0.5}, {"member": "NiAl(100)", "rev-vdW-DF2": -0.74, "r²SCAN+rVV10": -0.91, "optB88-vdW": -0.81, "RPBE": -0.83}, {"member": "NiAl(110)", "rev-vdW-DF2": 0.31, "r²SCAN+rVV10": 0.29, "optB88-vdW": 0.31, "RPBE": 0.33}, {"member": "NiSi(010)", "rev-vdW-DF2": -0.16, "r²SCAN+rVV10": -0.34, "optB88-vdW": -0.18, "RPBE": -0.11}, {"member": "NiSi(111)", "note": "C* moves distant atoms of the slab by up to 0.46 Å, so its energy may include a change of the face itself.", "rev-vdW-DF2": -0.1, "r²SCAN+rVV10": -0.34, "optB88-vdW": -0.1, "RPBE": -0.08}, {"member": "NiSi₂(111)", "rev-vdW-DF2": 1.32, "r²SCAN+rVV10": 1.73, "optB88-vdW": 1.17, "RPBE": 1.23}, {"member": "Ni₂Al₃(10-11)", "rev-vdW-DF2": -1.52, "r²SCAN+rVV10": -1.87, "optB88-vdW": -1.58, "RPBE": -1.44}, {"member": "Pt(111)", "rev-vdW-DF2": -0.85, "r²SCAN+rVV10": -1.0, "optB88-vdW": -0.84, "RPBE": -0.84}, {"member": "PtSi(011)", "note": "CH* moves an atom of the slab by 0.8 Å, so it doesn't simply lie on the face as that was cut.", "rev-vdW-DF2": 1.91, "r²SCAN+rVV10": 1.85, "optB88-vdW": 2.0, "RPBE": 2.15}, {"member": "Rh(100)", "rev-vdW-DF2": -0.84, "r²SCAN+rVV10": -0.97, "optB88-vdW": -0.72, "RPBE": -0.74}, {"member": "Rh(111)", "rev-vdW-DF2": -0.45, "r²SCAN+rVV10": -0.57, "optB88-vdW": -0.45, "RPBE": -0.42}, {"member": "Rh(211)", "rev-vdW-DF2": -0.02, "r²SCAN+rVV10": -0.16, "optB88-vdW": 0.11, "RPBE": 0.09}, {"member": "RhAl(110)", "rev-vdW-DF2": 1.53, "r²SCAN+rVV10": 1.55, "optB88-vdW": 1.45, "RPBE": 1.73}, {"member": "Ru(0001)", "rev-vdW-DF2": -0.3, "r²SCAN+rVV10": -0.41, "optB88-vdW": -0.32, "RPBE": -0.26}, {"member": "Ru(10-11)", "rev-vdW-DF2": -1.05, "r²SCAN+rVV10": -1.2, "optB88-vdW": -0.97, "RPBE": -0.96}, {"member": "Ru(10-15)", "rev-vdW-DF2": 0.14, "r²SCAN+rVV10": 0.06, "optB88-vdW": 0.26, "RPBE": 0.22}, {"member": "RuAl(100)", "rev-vdW-DF2": 0.9, "r²SCAN+rVV10": 0.99, "optB88-vdW": 0.88, "RPBE": 0.83}, {"member": "RuAl(110)", "rev-vdW-DF2": -0.41, "r²SCAN+rVV10": -0.56, "optB88-vdW": -0.34, "RPBE": -0.44}, {"member": "ScSi(010)", "rev-vdW-DF2": 0.6, "r²SCAN+rVV10": 0.58, "optB88-vdW": 0.62, "RPBE": 0.8}, {"member": "TaSi₂(10-12)", "note": "C* moves an atom of the slab by 0.83 Å, so it doesn't simply lie on the face as that was cut.", "rev-vdW-DF2": 0.45, "r²SCAN+rVV10": 0.47, "optB88-vdW": 0.39, "RPBE": 0.55}, {"member": "TiN(100)", "rev-vdW-DF2": 1.54, "r²SCAN+rVV10": 1.58, "optB88-vdW": 1.69, "RPBE": 2.11}, {"member": "TiSi(210)", "note": "C* moves an atom of the slab by 1.02 Å, so it doesn't simply lie on the face as that was cut.", "rev-vdW-DF2": 0.58, "r²SCAN+rVV10": 0.63, "optB88-vdW": 0.47, "RPBE": 0.68}, {"member": "Ti₅Si₃(0001)", "note": "CHC* has no spin in r²SCAN+rVV10, which would make the slab a stronger magnet. Its energy includes rev-vdW-DF2's change with spin less the clean slab's, of -0.01 eV. CHC* had the program's warning on its electronic state: unconfirmed state. CH* has no spin in r²SCAN+rVV10, which would make the slab a stronger magnet. Its energy includes rev-vdW-DF2's change with spin less the clean slab's, of -0.02 eV. CH* had the program's warning on its electronic state: unconfirmed state. C* has no spin in r²SCAN+rVV10, which would make the slab a stronger magnet. Its energy includes rev-vdW-DF2's change with spin less the clean slab's, of 0.00 eV. C* had the program's warning on its electronic state: unconfirmed state. C* has an atom of C sunk below the slab's outer ones, and lies 2.29 eV in rev-vdW-DF2 under its lowest pose without that. Sites under a face weren't sought, so another face's or fragment's may have been missed.", "rev-vdW-DF2": -1.99, "r²SCAN+rVV10": -2.07, "optB88-vdW": -2.0, "RPBE": -1.68}, {"member": "W(110)", "rev-vdW-DF2": -0.09, "r²SCAN+rVV10": -0.22, "optB88-vdW": -0.07, "RPBE": -0.01}, {"member": "ZrSi₂(021)", "rev-vdW-DF2": -0.7, "r²SCAN+rVV10": -0.84, "optB88-vdW": -0.69, "RPBE": -0.7}, {"member": "hexagonal MoSi₂(10-11)", "rev-vdW-DF2": 0.25, "r²SCAN+rVV10": 0.13, "optB88-vdW": 0.3, "RPBE": 0.21}, {"member": "tetragonal MoSi₂(110)", "rev-vdW-DF2": -0.96, "r²SCAN+rVV10": -1.22, "optB88-vdW": -1.05, "RPBE": -0.81}, {"member": "tetragonal MoSi₂(112)", "note": "CH* moves distant atoms of the slab by up to 0.46 Å, so its energy may include a change of the face itself. C* moves distant atoms of the slab by up to 0.43 Å, so its energy may include a change of the face itself.", "rev-vdW-DF2": 0.61, "r²SCAN+rVV10": 0.64, "optB88-vdW": 0.55, "RPBE": 0.65}, {"member": "tetragonal WSi₂(112)", "note": "CH* moves distant atoms of the slab by up to 0.43 Å, so its energy may include a change of the face itself. C* moves distant atoms of the slab by up to 0.41 Å, so its energy may include a change of the face itself.", "rev-vdW-DF2": 0.48, "r²SCAN+rVV10": 0.52, "optB88-vdW": 0.42, "RPBE": 0.52}, {"member": "β-Mo₂N(001)", "rev-vdW-DF2": -1.18, "r²SCAN+rVV10": -1.19, "optB88-vdW": -1.12, "RPBE": -1.1}, {"member": "γ-TiAl(110)", "rev-vdW-DF2": -0.14, "r²SCAN+rVV10": -0.23, "optB88-vdW": -0.2, "RPBE": -0.04}, {"member": "δ-Ni₂Si(100)", "rev-vdW-DF2": 0.79, "r²SCAN+rVV10": 0.68, "optB88-vdW": 0.89, "RPBE": 1.0}, {"member": "ε-TaN(10-11)", "rev-vdW-DF2": 0.13, "r²SCAN+rVV10": 0.08, "optB88-vdW": 0.01, "RPBE": -0.05}, {"member": "η₂-CuAl(001)", "rev-vdW-DF2": 0.18, "r²SCAN+rVV10": 0.22, "optB88-vdW": 0.17, "RPBE": 0.3}, {"member": "θ-CuAl₂(001)", "note": "CHC* moves distant atoms of the slab by up to 0.54 Å, so its energy may include a change of the face itself.", "rev-vdW-DF2": -0.58, "r²SCAN+rVV10": -0.64, "optB88-vdW": -0.64, "RPBE": -0.66}, {"member": "θ-CuAl₂(101)", "note": "C* moves an atom of the slab by 0.9 Å, so it doesn't simply lie on the face as that was cut.", "rev-vdW-DF2": 0.4, "r²SCAN+rVV10": 0.51, "optB88-vdW": 0.33, "RPBE": 0.42}], "agreement": {"margin": 0.05, "all methods but RPBE": {"on_each_member's_sign": {"agree": 57, "disagree": 2, "too_close_to_tell": 5}, "on_each_pair's_order": {"agree": 1833, "disagree": 44, "too_close_to_tell": 139}}, "all methods": {"on_each_member's_sign": {"agree": 55, "disagree": 4, "too_close_to_tell": 5}, "on_each_pair's_order": {"agree": 1797, "disagree": 72, "too_close_to_tell": 147}}, "r²SCAN+rVV10 against rev-vdW-DF2": {"on_each_member's_sign": {"agree": 59, "disagree": 1, "too_close_to_tell": 4}, "on_each_pair's_order": {"agree": 1885, "disagree": 19, "too_close_to_tell": 112}, "mean_difference": -0.0361, "mean_absolute_difference_as_percent_of_the_mean_size": 16.7, "mean_absolute_difference_in_changes_between_members_as_percent_of_their_mean_size": 16.1}, "optB88-vdW against rev-vdW-DF2": {"on_each_member's_sign": {"agree": 58, "disagree": 1, "too_close_to_tell": 5}, "on_each_pair's_order": {"agree": 1881, "disagree": 12, "too_close_to_tell": 123}, "mean_difference": -0.00875, "mean_absolute_difference_as_percent_of_the_mean_size": 8.7, "mean_absolute_difference_in_changes_between_members_as_percent_of_their_mean_size": 8.9}, "RPBE against rev-vdW-DF2": {"on_each_member's_sign": {"agree": 57, "disagree": 0, "too_close_to_tell": 7}, "on_each_pair's_order": {"agree": 1878, "disagree": 21, "too_close_to_tell": 117}, "mean_difference": 0.0841, "mean_absolute_difference_as_percent_of_the_mean_size": 16.6, "mean_absolute_difference_in_changes_between_members_as_percent_of_their_mean_size": 14.3}}}, {"quantity": "the barrier, as the rise from the reactants to the highest of them, the top and the products, in eV", "methods_and_checks": ["Plane-wave PAW DFT. rev-vdW-DF2 made the structures and vibrations, from starts that learned potentials proposed, and r²SCAN+rVV10, optB88-vdW and RPBE are single points on those structures. optB88-vdW is close kin to rev-vdW-DF2, so their agreement shows little, and RPBE has no dispersion, so it binds large fragments too weakly. A star marks what is adsorbed. Each fragment is alone in its cell on a clean face, where a film that grows is crowded and rough. Energies are electronic, with no zero-point energy unless they say so. Against 15 barriers of small molecules on Ru, Rh, Ir and NiAl, derived from measurements (three are those of functionals that match molecular beams, one of them RPBE), the mean absolute error was 0.41 eV (46% of the mean size) in rev-vdW-DF2, 0.50 (55%) in r²SCAN+rVV10, 0.35 (39%) in optB88-vdW and 0.16 (18%) in RPBE. On average rev-vdW-DF2 put the 7 from the gas 0.56 eV (77%) too low, the 5 splittings on the surface 0.29 eV (31%) too low and the 3 recombinations 0.28 eV (22%) too high. In rev-vdW-DF2, 29 differences between them of over 0.2 eV (0.87 on average) were 58% off, and 86% had the right sign. So rev-vdW-DF2 missed our pass mark (0.2 eV and 25%, with differences under 50% off and 85% right in sign). RPBE met it. Trends between faces are barely tested. No measured case had a halogen, a precursor or a large ligand, or was on Mo or a silicide."], "members": [{"member": "Al₃Sc(111)", "note": "C* has an atom of C sunk below the slab's outer ones, and lies 0.60 eV in rev-vdW-DF2 under its lowest pose without that. Sites under a face weren't sought, so another face's or fragment's may have been missed.", "rev-vdW-DF2": 1.13, "r²SCAN+rVV10": 1.29, "optB88-vdW": 1.06, "RPBE": 1.23}, {"member": "Al₃Ta(110)", "note": "On a rigid slab the saddle has no imaginary mode, so its lowest one is left out of the rates.", "rev-vdW-DF2": 1.14, "r²SCAN+rVV10": 1.25, "optB88-vdW": 1.06, "RPBE": 1.28}, {"member": "Al₃Ti(110)", "note": "On a rigid slab the saddle has no imaginary mode, so its lowest one is left out of the rates.", "rev-vdW-DF2": 0.87, "r²SCAN+rVV10": 0.93, "optB88-vdW": 0.78, "RPBE": 0.9}, {"member": "C49-TiSi₂(021)", "rev-vdW-DF2": 0.79, "r²SCAN+rVV10": 0.72, "optB88-vdW": 0.8, "RPBE": 0.78}, {"member": "C54-TiSi₂(111)", "note": "C* moves an atom of the slab by 1.31 Å, so it doesn't simply lie on the face as that was cut. The top moves an atom of the slab by 0.78 Å, so it doesn't simply lie on the face as that was cut.", "rev-vdW-DF2": 0.85, "r²SCAN+rVV10": 0.85, "optB88-vdW": 0.75, "RPBE": 0.84}, {"member": "C54-TiSi₂(131)", "note": "C* moves an atom of the slab by 0.88 Å, so it doesn't simply lie on the face as that was cut.", "rev-vdW-DF2": 1.41, "r²SCAN+rVV10": 1.41, "optB88-vdW": 1.34, "RPBE": 1.37}, {"member": "Co(0001)", "note": "The top changes the cell's moment by -3.5 μB in rev-vdW-DF2, but by -1.3 in r²SCAN+rVV10, so their magnetic states may differ.", "rev-vdW-DF2": 1.36, "r²SCAN+rVV10": 1.84, "optB88-vdW": 1.36, "RPBE": 1.48}, {"member": "CoAl(110)", "rev-vdW-DF2": 1.55, "r²SCAN+rVV10": 1.52, "optB88-vdW": 1.55, "RPBE": 1.7}, {"member": "CoSi(100)", "note": "C* moves an atom of the slab by 0.83 Å, so it doesn't simply lie on the face as that was cut.", "rev-vdW-DF2": 1.47, "r²SCAN+rVV10": 1.49, "optB88-vdW": 1.55, "RPBE": 1.78}, {"member": "CoSi₂(110)", "rev-vdW-DF2": 1.7, "r²SCAN+rVV10": 1.88, "optB88-vdW": 1.59, "RPBE": 1.79}, {"member": "CoSi₂(111)", "note": "C* moves an atom of the slab by 1.04 Å, so it doesn't simply lie on the face as that was cut.", "rev-vdW-DF2": 1.87, "r²SCAN+rVV10": 1.98, "optB88-vdW": 1.94, "RPBE": 1.89}, {"member": "CsCl-type RuSi(110)", "rev-vdW-DF2": 1.5, "r²SCAN+rVV10": 1.53, "optB88-vdW": 1.51, "RPBE": 1.75}, {"member": "Cu(111)", "note": "On a rigid slab the saddle has no imaginary mode, so its lowest one is left out of the rates.", "rev-vdW-DF2": 2.77, "r²SCAN+rVV10": 2.86, "optB88-vdW": 2.8, "RPBE": 2.84}, {"member": "D0₂₃-ZrAl₃(110)", "note": "On a rigid slab the saddle has no imaginary mode, so its lowest one is left out of the rates.", "rev-vdW-DF2": 1.23, "r²SCAN+rVV10": 1.31, "optB88-vdW": 1.16, "RPBE": 1.29}, {"member": "HfN(100)", "rev-vdW-DF2": 2.65, "r²SCAN+rVV10": 2.67, "optB88-vdW": 2.76, "RPBE": 2.94}, {"member": "HfSi(210)", "note": "C* moves an atom of the slab by 0.99 Å, so it doesn't simply lie on the face as that was cut. The top moves an atom of the slab by 1.02 Å, so it doesn't simply lie on the face as that was cut.", "rev-vdW-DF2": 1.55, "r²SCAN+rVV10": 1.78, "optB88-vdW": 1.46, "RPBE": 1.77}, {"member": "Ir(100)", "rev-vdW-DF2": 1.35, "r²SCAN+rVV10": 1.35, "optB88-vdW": 1.4, "RPBE": 1.35}, {"member": "Ir(111)", "note": "The C–C distance is already 2.17 Å in the minimum before this saddle, which is past what counts as a bond.", "rev-vdW-DF2": 0.72, "r²SCAN+rVV10": 0.73, "optB88-vdW": 0.74, "RPBE": 0.76}, {"member": "Ir(211)", "rev-vdW-DF2": 1.35, "r²SCAN+rVV10": 1.33, "optB88-vdW": 1.31, "RPBE": 1.32}, {"member": "IrAl(110)", "rev-vdW-DF2": 2.07, "r²SCAN+rVV10": 2.21, "optB88-vdW": 2.09, "RPBE": 2.31}, {"member": "IrSi(011)", "rev-vdW-DF2": 2.5, "r²SCAN+rVV10": 2.83, "optB88-vdW": 2.4, "RPBE": 2.45}, {"member": "MnP-type RhSi(011)", "rev-vdW-DF2": 2.68, "r²SCAN+rVV10": 2.96, "optB88-vdW": 2.63, "RPBE": 2.67}, {"member": "Mo(110)", "rev-vdW-DF2": 1.32, "r²SCAN+rVV10": 1.32, "optB88-vdW": 1.31, "RPBE": 1.3}, {"member": "Mo(111)", "rev-vdW-DF2": 1.37, "r²SCAN+rVV10": 1.44, "optB88-vdW": 1.25, "RPBE": 1.21}, {"member": "Mo(321)", "rev-vdW-DF2": 1.33, "r²SCAN+rVV10": 1.44, "optB88-vdW": 1.34, "RPBE": 1.37}, {"member": "Mo₃Si(110)", "rev-vdW-DF2": 1.59, "r²SCAN+rVV10": 1.71, "optB88-vdW": 1.59, "RPBE": 1.49}, {"member": "Mo₅Si₃(110)", "rev-vdW-DF2": 1.7, "r²SCAN+rVV10": 1.78, "optB88-vdW": 1.73, "RPBE": 1.64}, {"member": "NbSi₂(10-12)", "rev-vdW-DF2": 1.17, "r²SCAN+rVV10": 1.29, "optB88-vdW": 1.18, "RPBE": 1.25}, {"member": "Ni(111)", "rev-vdW-DF2": 1.3, "r²SCAN+rVV10": 1.51, "optB88-vdW": 1.31, "RPBE": 1.35}, {"member": "NiAl(100)", "rev-vdW-DF2": 1.52, "r²SCAN+rVV10": 1.56, "optB88-vdW": 1.48, "RPBE": 1.49}, {"member": "NiAl(110)", "note": "On a rigid slab the saddle has no imaginary mode, so its lowest one is left out of the rates.", "rev-vdW-DF2": 1.48, "r²SCAN+rVV10": 1.55, "optB88-vdW": 1.44, "RPBE": 1.51}, {"member": "NiSi(010)", "note": "On a rigid slab the saddle has no imaginary mode, so its lowest one is left out of the rates. ", "rev-vdW-DF2": 0.83, "r²SCAN+rVV10": 0.82, "optB88-vdW": 0.85, "RPBE": 0.88}, {"member": "NiSi(111)", "note": "C* moves distant atoms of the slab by up to 0.46 Å, so its energy may include a change of the face itself. On a rigid slab the saddle has no imaginary mode, so its lowest one is left out of the rates. The top moves an atom of the slab by 0.79 Å, so it doesn't simply lie on the face as that was cut. ", "rev-vdW-DF2": 1.59, "r²SCAN+rVV10": 1.56, "optB88-vdW": 1.57, "RPBE": 1.57}, {"member": "NiSi₂(111)", "note": "The top moves an atom of the slab by 1.04 Å, so it doesn't simply lie on the face as that was cut.", "rev-vdW-DF2": 2.3, "r²SCAN+rVV10": 2.52, "optB88-vdW": 2.26, "RPBE": 2.41}, {"member": "Ni₂Al₃(10-11)", "rev-vdW-DF2": 1.37, "r²SCAN+rVV10": 1.39, "optB88-vdW": 1.41, "RPBE": 1.39}, {"member": "Pt(111)", "rev-vdW-DF2": 0.67, "r²SCAN+rVV10": 0.57, "optB88-vdW": 0.76, "RPBE": 0.81}, {"member": "PtSi(011)", "note": "On the lowest proposed path DFT couldn't converge this step's saddle, so the barrier is only an estimate, which may be too high or too low. CH* moves an atom of the slab by 0.8 Å, so it doesn't simply lie on the face as that was cut. The top moves an atom of the slab by 1.47 Å, so it doesn't simply lie on the face as that was cut.", "rev-vdW-DF2": 2.66, "r²SCAN+rVV10": 2.7, "optB88-vdW": 2.57, "RPBE": 2.9}, {"member": "Rh(100)", "rev-vdW-DF2": 1.13, "r²SCAN+rVV10": 1.11, "optB88-vdW": 1.21, "RPBE": 1.21}, {"member": "Rh(111)", "rev-vdW-DF2": 0.87, "r²SCAN+rVV10": 0.85, "optB88-vdW": 0.86, "RPBE": 0.87}, {"member": "Rh(211)", "rev-vdW-DF2": 1.45, "r²SCAN+rVV10": 1.52, "optB88-vdW": 1.52, "RPBE": 1.49}, {"member": "RhAl(110)", "rev-vdW-DF2": 2.18, "r²SCAN+rVV10": 2.27, "optB88-vdW": 2.2, "RPBE": 2.22}, {"member": "Ru(0001)", "rev-vdW-DF2": 1.04, "r²SCAN+rVV10": 1.07, "optB88-vdW": 1.03, "RPBE": 1.05}, {"member": "Ru(10-11)", "rev-vdW-DF2": 0.52, "r²SCAN+rVV10": 0.52, "optB88-vdW": 0.58, "RPBE": 0.55}, {"member": "Ru(10-15)", "rev-vdW-DF2": 1.33, "r²SCAN+rVV10": 1.33, "optB88-vdW": 1.32, "RPBE": 1.32}, {"member": "RuAl(100)", "rev-vdW-DF2": 1.72, "r²SCAN+rVV10": 1.82, "optB88-vdW": 1.74, "RPBE": 1.8}, {"member": "RuAl(110)", "rev-vdW-DF2": 1.18, "r²SCAN+rVV10": 1.16, "optB88-vdW": 1.2, "RPBE": 1.17}, {"member": "ScSi(010)", "rev-vdW-DF2": 1.71, "r²SCAN+rVV10": 1.74, "optB88-vdW": 1.7, "RPBE": 1.77}, {"member": "TaSi₂(10-12)", "note": "C* moves an atom of the slab by 0.83 Å, so it doesn't simply lie on the face as that was cut.", "rev-vdW-DF2": 1.12, "r²SCAN+rVV10": 1.21, "optB88-vdW": 1.13, "RPBE": 1.18}, {"member": "TiN(100)", "rev-vdW-DF2": 1.92, "r²SCAN+rVV10": 2.09, "optB88-vdW": 2.11, "RPBE": 2.5}, {"member": "TiSi(210)", "note": "C* moves an atom of the slab by 1.02 Å, so it doesn't simply lie on the face as that was cut. The top moves an atom of the slab by 1.35 Å, so it doesn't simply lie on the face as that was cut.", "rev-vdW-DF2": 1.08, "r²SCAN+rVV10": 1.3, "optB88-vdW": 0.99, "RPBE": 1.21}, {"member": "Ti₅Si₃(0001)", "note": "CHC* has no spin in r²SCAN+rVV10, which would make the slab a stronger magnet. Its energy includes rev-vdW-DF2's change with spin less the clean slab's, of -0.01 eV. CHC* had the program's warning on its electronic state: unconfirmed state. CH* has no spin in r²SCAN+rVV10, which would make the slab a stronger magnet. Its energy includes rev-vdW-DF2's change with spin less the clean slab's, of -0.02 eV. CH* had the program's warning on its electronic state: unconfirmed state. C* has no spin in r²SCAN+rVV10, which would make the slab a stronger magnet. Its energy includes rev-vdW-DF2's change with spin less the clean slab's, of 0.00 eV. C* had the program's warning on its electronic state: unconfirmed state. C* has an atom of C sunk below the slab's outer ones, and lies 2.29 eV in rev-vdW-DF2 under its lowest pose without that. Sites under a face weren't sought, so another face's or fragment's may have been missed. The top has no spin in r²SCAN+rVV10, which would make the slab a stronger magnet. Its energy includes rev-vdW-DF2's change with spin less the clean slab's, of -0.01 eV. The top had the program's warning on its electronic state: unconfirmed state.", "rev-vdW-DF2": 1.97, "r²SCAN+rVV10": 2.07, "optB88-vdW": 1.94, "RPBE": 2.16}, {"member": "W(110)", "rev-vdW-DF2": 1.34, "r²SCAN+rVV10": 1.36, "optB88-vdW": 1.34, "RPBE": 1.33}, {"member": "ZrSi₂(021)", "rev-vdW-DF2": 1.15, "r²SCAN+rVV10": 1.3, "optB88-vdW": 1.14, "RPBE": 1.21}, {"member": "hexagonal MoSi₂(10-11)", "rev-vdW-DF2": 1.97, "r²SCAN+rVV10": 2.15, "optB88-vdW": 2.01, "RPBE": 1.94}, {"member": "tetragonal MoSi₂(110)", "rev-vdW-DF2": 1.16, "r²SCAN+rVV10": 1.09, "optB88-vdW": 1.14, "RPBE": 1.24}, {"member": "tetragonal MoSi₂(112)", "note": "CH* moves distant atoms of the slab by up to 0.46 Å, so its energy may include a change of the face itself. C* moves distant atoms of the slab by up to 0.43 Å, so its energy may include a change of the face itself. ", "rev-vdW-DF2": 2.09, "r²SCAN+rVV10": 2.28, "optB88-vdW": 2.05, "RPBE": 2.16}, {"member": "tetragonal WSi₂(112)", "note": "CH* moves distant atoms of the slab by up to 0.43 Å, so its energy may include a change of the face itself. C* moves distant atoms of the slab by up to 0.41 Å, so its energy may include a change of the face itself. ", "rev-vdW-DF2": 2.02, "r²SCAN+rVV10": 2.23, "optB88-vdW": 1.97, "RPBE": 2.09}, {"member": "β-Mo₂N(001)", "note": "On a rigid slab the saddle has no imaginary mode, so its lowest one is left out of the rates. ", "rev-vdW-DF2": 1.61, "r²SCAN+rVV10": 1.64, "optB88-vdW": 1.69, "RPBE": 1.68}, {"member": "γ-TiAl(110)", "rev-vdW-DF2": 0.9, "r²SCAN+rVV10": 0.98, "optB88-vdW": 0.86, "RPBE": 0.95}, {"member": "δ-Ni₂Si(100)", "rev-vdW-DF2": 1.84, "r²SCAN+rVV10": 1.79, "optB88-vdW": 2.02, "RPBE": 2.0}, {"member": "ε-TaN(10-11)", "rev-vdW-DF2": 2.4, "r²SCAN+rVV10": 2.49, "optB88-vdW": 2.35, "RPBE": 2.35}, {"member": "η₂-CuAl(001)", "note": "The top moves an atom of the slab by 0.77 Å, so it doesn't simply lie on the face as that was cut.", "rev-vdW-DF2": 1.75, "r²SCAN+rVV10": 1.85, "optB88-vdW": 1.8, "RPBE": 1.94}, {"member": "θ-CuAl₂(001)", "note": "CHC* moves distant atoms of the slab by up to 0.54 Å, so its energy may include a change of the face itself.", "rev-vdW-DF2": 0.93, "r²SCAN+rVV10": 0.9, "optB88-vdW": 0.95, "RPBE": 0.93}, {"member": "θ-CuAl₂(101)", "note": "C* moves an atom of the slab by 0.9 Å, so it doesn't simply lie on the face as that was cut. On a rigid slab the saddle has no imaginary mode, so its lowest one is left out of the rates. The top moves an atom of the slab by 1.12 Å, so it doesn't simply lie on the face as that was cut.", "rev-vdW-DF2": 1.2, "r²SCAN+rVV10": 1.3, "optB88-vdW": 1.15, "RPBE": 1.16}], "agreement": {"margin": 0.05, "all methods but RPBE": {"on_each_member's_sign": {"agree": 64, "disagree": 0}, "on_each_pair's_order": {"agree": 1727, "disagree": 65, "too_close_to_tell": 224}}, "all methods": {"on_each_member's_sign": {"agree": 64, "disagree": 0}, "on_each_pair's_order": {"agree": 1684, "disagree": 100, "too_close_to_tell": 232}}, "r²SCAN+rVV10 against rev-vdW-DF2": {"on_each_member's_sign": {"agree": 64, "disagree": 0}, "on_each_pair's_order": {"agree": 1778, "disagree": 23, "too_close_to_tell": 215}, "mean_difference": 0.0783, "mean_absolute_difference_as_percent_of_the_mean_size": 6.2, "mean_absolute_difference_in_changes_between_members_as_percent_of_their_mean_size": 18.8}, "optB88-vdW against rev-vdW-DF2": {"on_each_member's_sign": {"agree": 64, "disagree": 0}, "on_each_pair's_order": {"agree": 1817, "disagree": 9, "too_close_to_tell": 190}, "mean_difference": -0.00313, "mean_absolute_difference_as_percent_of_the_mean_size": 3.2, "mean_absolute_difference_in_changes_between_members_as_percent_of_their_mean_size": 11.9}, "RPBE against rev-vdW-DF2": {"on_each_member's_sign": {"agree": 64, "disagree": 0}, "on_each_pair's_order": {"agree": 1782, "disagree": 28, "too_close_to_tell": 206}, "mean_difference": 0.0664, "mean_absolute_difference_as_percent_of_the_mean_size": 5.8, "mean_absolute_difference_in_changes_between_members_as_percent_of_their_mean_size": 19.6}}}]}